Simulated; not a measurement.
{"formula": "Ba5Ho8Mn4O21", "space_group": "I4/m", "property": "Bader charges", "method": {"name": "r²SCAN+U (U = 1.7 eV on Mn), with Bader's analysis of the density", "program": "our DFT code", "known_error": "In our tests on ten compounds of lanthanides with 4f in the core, our DFT code's charge on the lanthanide was 0.03 to 0.08 e higher than VASP's, and no other element's differed by more."}, "notes": ["A Bader charge is not an oxidation state: in a salt it's usually smaller, and in an alloy it also counts how the atoms share the space.", "Our own script averages the atoms' charges, and gives any maximum of the density on a bond between two like atoms of a non-metal or metalloid to those atoms.", "The remaining notes are on the crystal's structure and ground state.", "Ho is calculated as trivalent, with its 4f electrons held in the core, so their moment and levels are left out. Its PAW file is pslibrary's, regenerated with an added f projector that was set by agreement with VASP.", "In our tests on oxides of divalent Mn or Ni, the gap in r²SCAN with a U was mostly too narrow, by up to 1.8 eV.", "r²SCAN+U can choose the wrong magnetic order, or give one to a crystal that really has none."], "caution": "The crystal's structure or ground state is in some doubt; see the notes after the results.", "structure": {"cell": {"a": 13.805, "c": 5.724}, "sites": [["Ba", "2a", 0, 0, 0], ["Ba", "8h", 0.1396, 0.4649, 0], ["Ho", "8h", 0.1699, 0.7521, 0], ["Ho", "8h", 0.3583, 0.5887, 0], ["Mn", "8h", 0.04, 0.2485, 0], ["O", "2b", 0, 0, 0.5], ["O", "8h", 0.0395, 0.6278, 0], ["O", "16i", 0.0489, 0.8227, 0.252], ["O", "16i", 0.1493, 0.2568, 0.2513]], "relaxed_in": "r²SCAN+U (U = 1.7 eV on Mn)", "starting_structure": "a measured one from the Crystallography Open Database"}, "values": {"mean_charges_e": {"Ba": 1.52, "Ho": 2.14, "Mn": 1.41, "O": -1.44}, "mean_basin_volumes_Å3": {"Ba": 23.3, "Ho": 12.8, "Mn": 10.1, "O": 13.6}}, "ground_state": {"method": "r²SCAN+U", "program": "our DFT code", "energy_above_hull_meV_per_atom": 0, "magnetic_order_without_4f_moments": "antiferromagnetic"}, "notes_on_the_results": {"notes": ["The remaining notes are on the crystal's structure and ground state.", "In rougher runs, whose k-points may differ, another magnetic order lies only 2.2 meV per Mn above the one that is given, and has a gap in r²SCAN+U that is about 0.3 eV narrower."]}, "run_times": {"this_property": ["Our DFT code, r²SCAN+U single point with Bader charges (76 atoms, 48 k-points, spin-polarised): 2.7 min on 32 vCPUs (AMD EPYC)."]}}